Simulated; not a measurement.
{"formula": "MgInAlTe4", "space_group": "I-4", "property": "point defect", "of": {"defect": "interstitial H"}, "method": {"name": "HSE06 supercell at one k-point, with the atoms held where r²SCAN+rVV10 left them after a search in PBEsol, and corrected for its size", "program": "VASP 6.6.1, with our DFT code for the band gap and the permittivities, and pydefect 0.10.1 for the correction", "known_error": "Hydrogen's levels were 0.09 eV from measured ones on average in eight semiconductors."}, "notes": ["Charges from +1 to −1 were calculated, in a supercell of 56 atoms whose images lie 12.4 Å apart. There, at one mean-value k-point, away from Γ, VASP relaxed ten defect structures with PBEsol, and then, with r²SCAN+rVV10, the best at each charge that the defect held. A relaxation stops, often at its first step in the second functional, once it is predicted to gain under 4 meV more in the first or 8 meV in the second, and that gain is counted. One that runs out of steps may have up to 50 meV left. The size correction (after Kumagai and Oba) uses a static permittivity of 9.2 to 10.1 by axis.", "Only its likeliest places were calculated, so a lower one may have been missed. Only the nearest neighbours are listed, so longer bonds may be left out.", "The remaining notes are on the crystal's structure and ground state.", "The gap in r²SCAN+rVV10 is typically 20 to 30% too narrow, by our tests.", "With spin–orbit coupling a gap in r²SCAN+rVV10 is usually too narrow, so it needn't be nearer the real one than the gap without."], "values": {"host_band_gap_eV": 2.18, "stable_charges": [1, -1], "transition_levels": [{"charges": "+1/-1", "above_valence_band_eV": 1.24, "below_conduction_band_eV": 0.94}]}, "structure": {"cell": {"a": 6.198, "c": 12.212}, "sites": [["Mg", "2a", 0, 0, 0], ["In", "2c", 0, 0.5, 0.25], ["Al", "2b", 0, 0, 0.5], ["Te", "8g", 0.2144, 0.2608, 0.6303]], "relaxed_in": "r²SCAN+rVV10", "starting_structure": "a calculated one, made by putting other elements into a structure from the Materials Project or the Crystallography Open Database and relaxing it with the learned potential PET-OMat"}, "ground_state": {"method": "r²SCAN+rVV10", "program": "our DFT code", "energy_above_hull_meV_per_atom": 0, "magnetic_order": "none"}, "notes_on_the_results": {"notes": ["VASP then ran HSE06 on four of the defect's structures and on the perfect cell, with the atoms held. Those are the states that were stable in r²SCAN or might become so, and the hybrid hasn't tested any other charge. The valence-band top is the perfect cell's highest level, moved by r²SCAN's step from its k-point to the true top, and the gap of 2.2 eV is HSE06's by our DFT code. These values leave out spin–orbit coupling, which narrows the ground state's gap by 0.24 eV.", "As the Fermi level rises through the gap, the defect's charge goes from +1 to −1. (+1/−1) lies 1.24 eV above the valence-band top and 0.94 eV below the conduction-band bottom. It takes more than one electron at once (negative U), and there the charge 0 lies 0.87 eV higher by a hydrogen-like estimate.", "Counting from the valence-band top, the study from r²SCAN+rVV10's energies, in the same gap, has (+1/−1) at 1.16 eV.", "At a charge of +1, it has 1 Te at 1.70 Å. At a charge of −1, it has 1 Al at 1.68 Å and 1 Mg at 2.01 Å, and one Al atom has moved 0.8 Å towards it."]}, "run_times": {"this_property": ["Our DFT code, r²SCAN single point, 2 runs (7 atoms): 9 s (36 k-points) and 17 s (200 k-points) on 4 vCPUs (AMD EPYC).", "Our DFT code, r²SCAN single point with band energies, 2 runs (7 atoms, 36 k-points): 12 s (bands at 27 k-points) and 20 s (bands at 62 k-points) on 4 vCPUs (AMD EPYC).", "Our DFT code, HSE06 single point with band energies (7 atoms, 4×4×4 k-mesh, bands at 2 k-points): 43 s on 16 vCPUs (AMD EPYC).", "Our DFT code, r²SCAN single point with band energies (7 atoms, 75 k-points, bands at 4 k-points): 11 s on 4 vCPUs (Intel Xeon 6975P-C).", "Our DFT code, r²SCAN DFPT Γ-point phonons, permittivity and Born charges with their ground state (7 atoms, 75 k-points, 7×7×7 k-mesh for the density and further k-points of its own for the field's response): 2.9 min on 4 vCPUs (AMD EPYC).", "pydefect, finite-size charge corrections, 15 runs: 2 to 3 s each on 4 vCPUs, summing to 41 s.", "Its runs, timed or not, include those on the perfect crystal, and the semilocal search for the defect's structures."]}}